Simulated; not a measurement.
{"series": "The ions of M(C2Me2)(CO)4, in the gas", "what_changes": "the central atom, M", "about": "These values are gathered from the members' own records, and the series may have further members that aren't given here. A pair of members is compared in the methods that have both. The methods disagree on it if two put it in opposite orders, each by more than any stated margin, and it's otherwise too close to tell if one is within that margin. Signs are counted likewise. A percentage is null where the mean size is within the margin. Agreement between methods doesn't show that they're right.", "quantities": [{"quantity": "the vertical ionisation energy, in eV", "methods_and_checks": ["Single points in PySCF, in a triple-zeta basis with diffuse functions (quadruple zeta for CCSD(T)), on ωB97X-D3(BJ) structures, with a shared spin–orbit shift and, unless the value is vertical, zero-point energy. A member may never have been made. The check that follows covers only the members that are marked as within it. On 24 measured vertical ionisation energies of transition metals' compounds (d⁰ and d¹⁰ halides and oxides, metallocenes and two carbonyls), ωB97M-V is off by a mean of 0.22 eV (2.3%), which passes the limit of 5% that was set beforehand, as do its trends."], "members": [{"member": "Cr(C2Me2)(CO)4", "ωB97M-V": 7.48, "PBE0-D3(BJ)": 7.62, "r²SCAN-D4": 7.72, "B2GP-PLYP-D3(BJ)": 8.2}, {"member": "Mo(C2Me2)(CO)4", "ωB97M-V": 7.4, "PBE0-D3(BJ)": 7.54, "r²SCAN-D4": 7.56, "B2GP-PLYP-D3(BJ)": 7.61}, {"member": "W(C2Me2)(CO)4", "ωB97M-V": 7.44, "PBE0-D3(BJ)": 7.59, "r²SCAN-D4": 7.61, "B2GP-PLYP-D3(BJ)": 7.62}, {"member": "Fe(C2Me2)(CO)4", "note": "The double hybrid lies 1.00 eV outside the other functionals' range for this value. Either side may be wrong, as where one determinant describes a species badly. In r²SCAN-D4, Fe(C2Me2)(CO)4⁺ at the neutral's structure slid away from the electronic state that it started in.", "ωB97M-V": 7.68, "PBE0-D3(BJ)": 7.84, "r²SCAN-D4": 8.01, "B2GP-PLYP-D3(BJ)": 9.01}, {"member": "Ru(C2Me2)(CO)4", "ωB97M-V": 7.98, "PBE0-D3(BJ)": 8.07, "r²SCAN-D4": 8.08, "B2GP-PLYP-D3(BJ)": 8.28}], "agreement": {"margin": 0.05, "all methods": {"on_each_member's_sign": {"agree": 5, "disagree": 0}, "on_each_pair's_order": {"agree": 7, "disagree": 1, "too_close_to_tell": 2}}, "PBE0-D3(BJ) against ωB97M-V": {"on_each_member's_sign": {"agree": 5, "disagree": 0}, "on_each_pair's_order": {"agree": 8, "disagree": 0, "too_close_to_tell": 2}, "mean_difference": 0.136, "mean_absolute_difference_as_percent_of_the_mean_size": 1.8, "mean_absolute_difference_in_changes_between_members_as_percent_of_their_mean_size": 10.7}, "r²SCAN-D4 against ωB97M-V": {"on_each_member's_sign": {"agree": 5, "disagree": 0}, "on_each_pair's_order": {"agree": 8, "disagree": 0, "too_close_to_tell": 2}, "mean_difference": 0.2, "mean_absolute_difference_as_percent_of_the_mean_size": 2.6, "mean_absolute_difference_in_changes_between_members_as_percent_of_their_mean_size": 38.6}, "B2GP-PLYP-D3(BJ) against ωB97M-V": {"on_each_member's_sign": {"agree": 5, "disagree": 0}, "on_each_pair's_order": {"agree": 7, "disagree": 1, "too_close_to_tell": 2}, "mean_difference": 0.548, "mean_absolute_difference_as_percent_of_the_mean_size": 7.2, "mean_absolute_difference_in_changes_between_members_as_percent_of_their_mean_size": 200.7}}}, {"quantity": "the adiabatic ionisation energy, in eV", "methods_and_checks": ["Single points in PySCF, in a triple-zeta basis with diffuse functions (quadruple zeta for CCSD(T)), on ωB97X-D3(BJ) structures, with a shared spin–orbit shift and, unless the value is vertical, zero-point energy. A member may never have been made. Each ion has the lowest form that any start reached. Other isomers weren't searched for, and may lie lower. The check that follows covers only the members that are marked as within it. On 23 measured adiabatic ionisation energies of transition metals' compounds (small oxides, carbonyls, Cp compounds and three monofluorides), ωB97M-V is off by a mean of 0.22 eV (2.9%), which passes the limit of 5% that was set beforehand, as do its trends."], "members": [{"member": "Cr(C2Me2)(CO)4", "note": "ωB97M-V lies 0.32 eV outside the other functionals' range for this value, so the main value is unsure. In smaller compounds of transition metals where it did so, CCSD(T) usually lay towards the others.", "ωB97M-V": 7.07, "PBE0-D3(BJ)": 7.38, "r²SCAN-D4": 7.6, "B2GP-PLYP-D3(BJ)": 8.15}, {"member": "Mo(C2Me2)(CO)4", "ωB97M-V": 7.08, "PBE0-D3(BJ)": 7.33, "r²SCAN-D4": 7.42, "B2GP-PLYP-D3(BJ)": 7.4}, {"member": "W(C2Me2)(CO)4", "ωB97M-V": 7.18, "PBE0-D3(BJ)": 7.42, "r²SCAN-D4": 7.5, "B2GP-PLYP-D3(BJ)": 7.44}, {"member": "Fe(C2Me2)(CO)4", "note": "The double hybrid lies 1.03 eV outside the other functionals' range for this value. Either side may be wrong, as where one determinant describes a species badly. ", "ωB97M-V": 6.7, "PBE0-D3(BJ)": 6.99, "r²SCAN-D4": 7.4, "B2GP-PLYP-D3(BJ)": 8.44}, {"member": "Ru(C2Me2)(CO)4", "ωB97M-V": 6.99, "PBE0-D3(BJ)": 7.15, "r²SCAN-D4": 7.25, "B2GP-PLYP-D3(BJ)": 7.37}], "agreement": {"margin": 0.05, "all methods": {"on_each_member's_sign": {"agree": 5, "disagree": 0}, "on_each_pair's_order": {"agree": 2, "disagree": 5, "too_close_to_tell": 3}}, "PBE0-D3(BJ) against ωB97M-V": {"on_each_member's_sign": {"agree": 5, "disagree": 0}, "on_each_pair's_order": {"agree": 8, "disagree": 0, "too_close_to_tell": 2}, "mean_difference": 0.25, "mean_absolute_difference_as_percent_of_the_mean_size": 3.6, "mean_absolute_difference_in_changes_between_members_as_percent_of_their_mean_size": 33.3}, "r²SCAN-D4 against ωB97M-V": {"on_each_member's_sign": {"agree": 5, "disagree": 0}, "on_each_pair's_order": {"agree": 6, "disagree": 2, "too_close_to_tell": 2}, "mean_difference": 0.43, "mean_absolute_difference_as_percent_of_the_mean_size": 6.1, "mean_absolute_difference_in_changes_between_members_as_percent_of_their_mean_size": 103.8}, "B2GP-PLYP-D3(BJ) against ωB97M-V": {"on_each_member's_sign": {"agree": 5, "disagree": 0}, "on_each_pair's_order": {"agree": 2, "disagree": 5, "too_close_to_tell": 3}, "mean_difference": 0.756, "mean_absolute_difference_as_percent_of_the_mean_size": 10.8, "mean_absolute_difference_in_changes_between_members_as_percent_of_their_mean_size": 354.3}}}, {"quantity": "the adiabatic electron affinity, in eV", "methods_and_checks": ["Single points in PySCF, in a triple-zeta basis with diffuse functions (quadruple zeta for CCSD(T)), on ωB97X-D3(BJ) structures, with a shared spin–orbit shift and, unless the value is vertical, zero-point energy. A member may never have been made. Each ion has the lowest form that any start reached. Other isomers weren't searched for, and may lie lower. The check that follows covers only the members that are marked as within it. On 36 measured adiabatic electron affinities of transition metals' compounds (mostly oxides and carbonyls, with only two halides), ωB97M-V is off by a mean of 0.20 eV (9.8%), which passes the limit of 12% that was set beforehand, as do its trends."], "members": [{"member": "Cr(C2Me2)(CO)4", "note": "In the reference determinant of B2GP-PLYP-D3(BJ), Cr(C2Me2)(CO)4⁻ is a mixture of spins (⟨S²⟩ is 0.92, against 0.75 for a pure doublet), which makes B2GP-PLYP-D3(BJ) less sure.", "ωB97M-V": 0.87, "PBE0-D3(BJ)": 1.13, "r²SCAN-D4": 1.26, "B2GP-PLYP-D3(BJ)": 0.84}, {"member": "Mo(C2Me2)(CO)4", "ωB97M-V": 0.71, "PBE0-D3(BJ)": 0.91, "r²SCAN-D4": 1.02, "B2GP-PLYP-D3(BJ)": 0.78}, {"member": "W(C2Me2)(CO)4", "ωB97M-V": 0.84, "PBE0-D3(BJ)": 1.03, "r²SCAN-D4": 1.13, "B2GP-PLYP-D3(BJ)": 0.86}, {"member": "Fe(C2Me2)(CO)4", "note": "Fe(C2Me2)(CO)4⁻ has 2 stretched or broken Fe–C bonds (4.39, 4.79 Å). Without the long bonds, its pieces are C4FeO4 (Hirshfeld charge -0.94) and C4H6 (Hirshfeld charge -0.06). So this value isn't comparable with an intact ion's. The double hybrid lies 1.35 eV outside the other functionals' range for this value. Either side may be wrong, as where one determinant describes a species badly. In the reference determinant of B2GP-PLYP-D3(BJ), Fe(C2Me2)(CO)4⁻ is a mixture of spins (⟨S²⟩ is 1.76, against 0.75 for a pure doublet), which makes B2GP-PLYP-D3(BJ) less sure.", "ωB97M-V": 1.05, "PBE0-D3(BJ)": 1.27, "r²SCAN-D4": 1.45, "B2GP-PLYP-D3(BJ)": -0.3}, {"member": "Ru(C2Me2)(CO)4", "note": "Ru(C2Me2)(CO)4⁻ has 2 stretched or broken Ru–C bonds (4.36, 4.70 Å). Without the long bonds, its pieces are C4O4Ru (Hirshfeld charge -0.94) and C4H6 (Hirshfeld charge -0.06). So this value isn't comparable with an intact ion's.", "ωB97M-V": 0.71, "PBE0-D3(BJ)": 0.93, "r²SCAN-D4": 1.13, "B2GP-PLYP-D3(BJ)": 0.99}], "agreement": {"margin": 0.05, "all methods": {"on_each_member's_sign": {"agree": 4, "disagree": 1}, "on_each_pair's_order": {"agree": 2, "disagree": 6, "too_close_to_tell": 2}}, "PBE0-D3(BJ) against ωB97M-V": {"on_each_member's_sign": {"agree": 5, "disagree": 0}, "on_each_pair's_order": {"agree": 8, "disagree": 0, "too_close_to_tell": 2}, "mean_difference": 0.218, "mean_absolute_difference_as_percent_of_the_mean_size": 26.1, "mean_absolute_difference_in_changes_between_members_as_percent_of_their_mean_size": 19.0}, "r²SCAN-D4 against ωB97M-V": {"on_each_member's_sign": {"agree": 5, "disagree": 0}, "on_each_pair's_order": {"agree": 7, "disagree": 0, "too_close_to_tell": 3}, "mean_difference": 0.362, "mean_absolute_difference_as_percent_of_the_mean_size": 43.3, "mean_absolute_difference_in_changes_between_members_as_percent_of_their_mean_size": 41.7}, "B2GP-PLYP-D3(BJ) against ωB97M-V": {"on_each_member's_sign": {"agree": 4, "disagree": 1}, "on_each_pair's_order": {"agree": 2, "disagree": 6, "too_close_to_tell": 2}, "mean_difference": -0.202, "mean_absolute_difference_as_percent_of_the_mean_size": 41.9, "mean_absolute_difference_in_changes_between_members_as_percent_of_their_mean_size": 400.0}}}, {"quantity": "the peak of the total cross section for ionisation by electrons, in Å²", "methods_and_checks": ["The binary-encounter-Bethe (BEB) model, on PySCF's Hartree–Fock orbitals with its threshold moved to DFT's ionisation energy, or on G₀W₀'s levels from ωB97X-D3(BJ). Both have core potentials beyond Ne. On 1 measured peak cross section of a transition metal's compound, BEB on Hartree–Fock's levels is off by 0.30 Å² (2.0%), but that is too few to judge."], "members": [{"member": "Cr(C2Me2)(CO)4", "BEB on Hartree–Fock's levels": 22.5, "BEB on G₀W₀'s levels": 26.5}, {"member": "Mo(C2Me2)(CO)4", "BEB on Hartree–Fock's levels": 24.3, "BEB on G₀W₀'s levels": 28.6}, {"member": "W(C2Me2)(CO)4", "BEB on Hartree–Fock's levels": 24.4, "BEB on G₀W₀'s levels": 28.6}, {"member": "Fe(C2Me2)(CO)4", "BEB on Hartree–Fock's levels": 22.0, "BEB on G₀W₀'s levels": 26.3}, {"member": "Ru(C2Me2)(CO)4", "BEB on Hartree–Fock's levels": 24.3, "BEB on G₀W₀'s levels": 28.8}], "agreement": {"BEB on G₀W₀'s levels against BEB on Hartree–Fock's levels": {"on_each_member's_sign": {"agree": 5, "disagree": 0}, "on_each_pair's_order": {"agree": 7, "disagree": 1, "too_close_to_tell": 2}, "mean_difference": 4.26, "mean_absolute_difference_as_percent_of_the_mean_size": 18.1, "mean_absolute_difference_in_changes_between_members_as_percent_of_their_mean_size": 16.7}}}, {"quantity": "the mean static electronic polarisability, in Å³", "methods_and_checks": ["ωB97M-V without its VV10 term, in PySCF, with all electrons in x2c-TZVPPall and diffuse functions. The polarisability is the electronic part alone, from the dipole in small static fields. The check that follows covers only the members that are marked as within it. On 16 measured polarisabilities (of hydrides, halides, three metallocenes and OsO4), ωB97M-V is off by a mean of 0.31 Å³ (3.6%), which passes the limit of 6% that was set beforehand, as do its trends."], "members": [{"member": "Cr(C2Me2)(CO)4", "ωB97M-V": 21.0}, {"member": "Mo(C2Me2)(CO)4", "ωB97M-V": 23.3}, {"member": "W(C2Me2)(CO)4", "ωB97M-V": 23.7}, {"member": "Fe(C2Me2)(CO)4", "ωB97M-V": 20.2}, {"member": "Ru(C2Me2)(CO)4", "ωB97M-V": 21.6}]}]}